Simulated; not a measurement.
{"material": "amorphous SiO₂/largely crystalline HfO₂ with an oxide layer of 75% Mo and 25% Pa", "family": "dipole layers between amorphous silica and largely crystalline hafnia", "design": {"dopant": "Pa", "codopant": "Mo", "share": 75}, "added_cations_1e14_per_cm2": {"Mo": 5.44, "Pa": 1.81}, "method": "Learned potentials made this structure. NEP89 quenched the two films, and PET-MAD relaxed them, and then, with every mass set to 25 u, melted the middle of the stack at 5000 K, held it at 3200 K for 4.5 ps, cooled it to 1400 K in 9 ps and then to 100 K, and relaxed it. r²SCAN at 500 eV (PAW, Γ point, dipole correction) then relaxed it for up to 12 steps, towards 0.12 eV/Å. Atoms tagged 0 stayed where the potentials put them, and those tagged 2 moved as one body. The undoped stacks' and crystalline oxides' values were calculated beforehand in the DFT code, with the same PAW files. A threshold shift is the vacuum step of a blank, which is the same stack with a layer of HfO₂, less this stack's.", "check_against_measurements": "This method missed its check: for six elements, differences between mean shifts were 0.32 V off, where 0.25 was allowed and predicting no change gives 0.44. That supports a large change's direction, and not its size. The other quantities are unchecked. No measured shift was compared for Mo. No measured shift was compared for Pa.", "limits": "There is no silicon channel, gate metal or fixed charge, and the layer was put at the interface by hand. The potentials have no explicit long-range electrostatics. PET-MAD's energies favour large dipoles more than r²SCAN's do, so it probably exaggerates differences between layers. The slab's free faces can set its gap. The melt's height is fixed by an assumed volume for each oxide, which the added thickness mostly repeats.", "note": "This is one small glass. Its step scatters from glass to glass by 0.6 to 1.2 V, depending on the layer, so only the mean of many is a prediction. A state's shares are as the DFT code divides it among the atoms, and another division would give other shares.", "zero_of_the_shifts": "The blank only adds HfO₂ to HfO₂, which should shift nothing, yet its vacuum step lies 0.26 ± 0.05 V from that of the stack with no layer, for an unknown cause. So the zero of these shifts is unsure by about that much, and those from the blank were mostly more negative than the measured ones. This layer's mean shift is negative from the blank and positive from the stack with no layer, so the calculation doesn't show which way it moves a threshold.", "threshold_shift_of_all_cells_V": {"mean": -0.238, "standard_error": 0.08, "cells": 124, "mean_from_the_stack_with_no_layer": 0.026}, "r2SCAN": {"vacuum_step_hafnia_less_silica_eV": -2.197, "slab_gap_eV": 2.195, "highest_filled_state_shares": {"O": 0.95, "Si": 0.04, "Hf": 0.0, "Pa": 0.0, "Mo": 0.01}, "lowest_empty_state_shares": {"O": 0.29, "Si": 0.0, "Hf": 0.02, "Pa": 0.27, "Mo": 0.42}, "threshold_shift_V": 0.704, "largest_force_left_eV_per_angstrom": 0.06, "dopants": {"Mo": {"effective_coordination_number": 4.1, "oxygen_bond_angstrom": 1.794, "share_of_its_oxygens_on_Si": 0.27, "share_of_its_oxygens_on_Hf": 0.27}, "Pa": {"effective_coordination_number": 5.18, "oxygen_bond_angstrom": 2.176, "share_of_its_oxygens_on_Si": 0.0, "share_of_its_oxygens_on_Hf": 0.5}}, "Si_O_Si_bridges": 46, "oxygens_on_one_Si": 6, "O_O_bonds": 0}, "HSE06_on_that_structure": {"vacuum_step_hafnia_less_silica_eV": -2.323, "slab_gap_eV": 3.399}, "structure_from_the_learned_potentials": {"cell_angstrom": [10.5, 10.5, 31.0], "elements": "O Si Si O O Si Si O O Si O O Si O O O O O Si O O O O O O O O O Si O O Si O O O Si Si O O O Si O O O Si O O Si O O Si Si Si O Si O O O O Si O O Si Si Si O Si Si O O O O Hf Hf O Hf Hf O O O Hf Hf O O O O O O O O O O Hf O O O Hf Hf Hf O O O O O O Hf O Hf O O O O O O O O O Hf Hf Hf O O O Hf O O O Hf O O Hf Hf Hf O O Hf O O Hf O O Hf O Hf O Pa O O O O O O O O O O O Mo Mo O O O O Mo Mo O O Mo O O O Mo O Pa O", "tags": "1000101111101001001100001010101011101111000010000101110001101010001001101211121122121222121222211212211122211212112222212111111212112122221111221111111111111111111111111111111", "positions_angstrom": [[10.039, 0.088, 10.064], [2.773, 7.508, 6.322], [5.548, 6.995, 7.126], [3.584, 1.217, 8.067], [4.144, 8.552, 11.889], [3.217, 6.475, 8.832], [10.047, 5.116, 10.854], [1.7, 2.102, 10.12], [3.32, 0.175, 13.24], [4.107, 10.174, 11.884], [8.481, 2.354, 9.516], [2.497, 7.604, 7.921], [0.886, 2.512, 11.526], [8.548, 8.969, 6.164], [0.393, 4.509, 6.9], [10.025, 9.139, 12.234], [6.854, 7.806, 7.638], [10.115, 5.268, 9.263], [3.165, 1.583, 9.63], [3.486, 0.244, 10.516], [9.142, 8.653, 8.734], [6.147, 5.694, 6.364], [2.276, 0.732, 5.934], [8.913, 0.657, 7.701], [0.745, 4.158, 11.322], [10.33, 0.14, 5.557], [0.896, 0.747, 12.109], [8.212, 4.478, 7.608], [9.879, 0.225, 11.679], [4.796, 1.503, 5.784], [8.588, 4.491, 11.171], [2.027, 4.667, 6.854], [2.975, 6.695, 10.385], [8.274, 0.354, 12.14], [4.115, 2.808, 10.043], [0.05, 9.358, 9.154], [5.447, 3.66, 9.843], [0.184, 8.04, 15.551], [5.647, 0.163, 12.002], [1.75, 7.682, 12.497], [6.69, 4.342, 7.065], [7.545, 0.778, 5.44], [4.416, 7.71, 6.17], [2.776, 3.269, 6.444], [7.051, 10.167, 11.364], [5.593, 3.934, 8.207], [2.401, 5.958, 5.886], [9.656, 5.201, 7.716], [9.346, 6.672, 7.105], [9.711, 2.164, 11.59], [8.824, 0.057, 6.169], [5.118, 5.151, 12.343], [0.398, 7.944, 11.631], [0.873, 8.363, 10.12], [1.202, 10.078, 6.262], [2.55, 5.073, 8.342], [4.798, 6.534, 8.486], [10.075, 6.562, 11.563], [5.251, 5.028, 10.74], [6.364, 1.635, 6.198], [6.554, 2.868, 10.707], [6.475, 1.238, 7.78], [8.197, 2.919, 11.08], [3.366, 1.736, 6.551], [7.773, 1.135, 8.763], [0.888, 9.844, 7.852], [3.163, 7.253, 11.873], [8.456, 7.984, 7.43], [6.737, 3.186, 5.952], [3.849, 6.066, 12.733], [7.182, 10.495, 9.805], [1.851, 8.677, 5.668], [4.622, 4.183, 21.202], [4.616, 2.291, 25.134], [4.651, 10.172, 19.709], [10.195, 0.707, 19.814], [1.346, 8.802, 21.385], [2.865, 1.143, 25.558], [0.482, 0.145, 14.623], [6.342, 10.042, 21.819], [2.863, 10.209, 24.03], [6.368, 10.207, 24.029], [2.788, 4.517, 21.979], [4.616, 3.544, 23.552], [1.488, 10.143, 16.991], [6.368, 8.834, 25.499], [9.866, 8.833, 25.51], [8.127, 8.796, 23.547], [2.892, 10.022, 21.963], [2.864, 6.395, 25.559], [0.184, 1.925, 21.229], [4.616, 0.82, 23.743], [9.863, 4.953, 24.035], [8.115, 6.072, 23.739], [6.367, 1.142, 25.557], [0.669, 7.198, 20.306], [8.078, 8.976, 21.34], [4.615, 7.542, 25.13], [3.111, 9.93, 18.225], [1.108, 8.796, 23.547], [8.118, 3.546, 23.55], [9.936, 9.659, 21.765], [8.425, 7.328, 20.302], [4.677, 2.591, 15.376], [1.115, 0.823, 23.741], [2.862, 4.955, 24.037], [4.614, 6.069, 23.744], [0.972, 3.684, 21.471], [6.373, 4.887, 21.931], [6.367, 3.584, 25.505], [10.498, 2.015, 18.419], [8.118, 0.823, 23.738], [6.337, 8.561, 14.601], [8.213, 0.01, 20.021], [1.114, 3.544, 23.554], [2.861, 8.835, 25.498], [6.366, 6.394, 25.557], [8.118, 2.29, 25.132], [6.366, 4.956, 24.034], [9.777, 6.888, 18.786], [4.617, 8.794, 23.547], [5.182, 3.816, 17.629], [9.871, 4.774, 21.899], [8.084, 4.416, 20.964], [6.623, 1.304, 17.922], [4.066, 5.325, 19.739], [5.03, 2.398, 20.565], [8.117, 7.542, 25.13], [1.371, 10.065, 19.761], [9.861, 3.582, 25.508], [0.519, 3.918, 17.968], [6.315, 1.064, 19.893], [1.112, 7.543, 25.131], [8.688, 10.189, 16.102], [9.862, 6.39, 25.559], [9.866, 10.204, 24.032], [9.865, 1.139, 25.56], [1.113, 6.07, 23.743], [4.525, 8.963, 21.356], [5.89, 7.703, 20.419], [0.87, 6.019, 17.958], [2.446, 6.388, 19.42], [2.865, 3.584, 25.51], [1.115, 2.289, 25.136], [2.973, 8.009, 18.434], [7.559, 4.052, 17.754], [4.603, 9.903, 16.776], [8.642, 7.317, 13.924], [8.023, 6.409, 17.674], [9.343, 4.748, 19.246], [3.497, 1.575, 17.984], [2.326, 3.931, 16.916], [5.261, 6.717, 17.703], [7.709, 2.709, 20.102], [2.39, 1.725, 15.441], [6.787, 5.167, 19.435], [9.92, 8.807, 18.049], [1.84, 1.075, 13.956], [7.121, 7.629, 13.333], [3.034, 7.586, 21.122], [7.635, 2.843, 12.862], [1.66, 2.702, 13.067], [5.112, 3.721, 13.113], [6.508, 7.11, 18.751], [6.42, 2.814, 14.149], [1.559, 4.24, 19.67], [9.287, 3.888, 16.806], [10.419, 9.465, 16.378], [7.036, 3.859, 15.399], [6.579, 1.112, 14.665], [6.955, 8.776, 18.15], [3.829, 2.923, 16.898], [6.404, 5.974, 12.98], [6.56, 10.169, 16.442], [7.145, 8.547, 11.729]]}, "structure_after_r2SCAN": {"cell_angstrom": [10.5, 10.5, 31.0], "elements": "O Si Si O O Si Si O O Si O O Si O O O O O Si O O O O O O O O O Si O O Si O O O Si Si O O O Si O O O Si O O Si O O Si Si Si O Si O O O O Si O O Si Si Si O Si Si O O O O Hf Hf O Hf Hf O O O Hf Hf O O O O O O O O O O Hf O O O Hf Hf Hf O O O O O O Hf O Hf O O O O O O O O O Hf Hf Hf O O O Hf O O O Hf O O Hf Hf Hf O O Hf O O Hf O O Hf O Hf O Pa O O O O O O O O O O O Mo Mo O O O O Mo Mo O O Mo O O O Mo O Pa O", "tags": "1000101111101001001100001010101011101111000010000101110001101010001001101211121122121222121222211212211122211212112222212111111212112122221111221111111111111111111111111111111", "positions_angstrom": [[10.083, 0.092, 10.074], [2.773, 7.508, 6.322], [5.548, 6.995, 7.126], [3.584, 1.217, 8.067], [4.204, 8.533, 11.853], [3.217, 6.475, 8.832], [10.089, 5.143, 10.847], [1.748, 2.102, 10.094], [3.446, 0.184, 13.218], [4.208, 10.15, 11.856], [8.525, 2.344, 9.496], [2.497, 7.604, 7.921], [0.957, 2.544, 11.488], [8.548, 8.969, 6.164], [0.393, 4.509, 6.9], [10.13, 9.168, 12.263], [6.854, 7.806, 7.638], [10.115, 5.268, 9.263], [3.217, 1.588, 9.628], [3.571, 0.255, 10.515], [9.142, 8.653, 8.734], [6.147, 5.694, 6.364], [2.276, 0.732, 5.934], [8.913, 0.657, 7.701], [0.792, 4.189, 11.312], [10.33, 0.14, 5.557], [0.968, 0.79, 12.13], [8.212, 4.478, 7.608], [9.962, 0.25, 11.686], [4.796, 1.503, 5.784], [8.633, 4.516, 11.157], [2.027, 4.667, 6.854], [2.992, 6.661, 10.394], [8.359, 0.361, 12.149], [4.158, 2.809, 10.066], [0.05, 9.358, 9.154], [5.485, 3.664, 9.842], [0.596, 8.004, 15.369], [5.753, 0.102, 12.016], [1.818, 7.678, 12.495], [6.69, 4.342, 7.065], [7.545, 0.778, 5.44], [4.416, 7.71, 6.17], [2.776, 3.269, 6.444], [7.16, 10.143, 11.364], [5.593, 3.934, 8.207], [2.401, 5.958, 5.886], [9.656, 5.201, 7.716], [9.346, 6.672, 7.105], [9.791, 2.184, 11.551], [8.824, 0.057, 6.169], [5.207, 5.154, 12.344], [0.47, 7.959, 11.631], [0.902, 8.375, 10.112], [1.202, 10.078, 6.262], [2.55, 5.073, 8.342], [4.798, 6.534, 8.486], [10.125, 6.59, 11.553], [5.319, 5.034, 10.741], [6.364, 1.635, 6.198], [6.61, 2.874, 10.682], [6.475, 1.238, 7.78], [8.264, 2.939, 11.038], [3.366, 1.736, 6.551], [7.773, 1.135, 8.763], [0.888, 9.844, 7.852], [3.226, 7.232, 11.869], [8.456, 7.984, 7.43], [6.737, 3.186, 5.952], [3.928, 6.056, 12.738], [7.224, 10.493, 9.809], [1.851, 8.677, 5.668], [5.15, 4.221, 21.024], [5.141, 2.328, 24.961], [5.144, 10.175, 19.552], [10.683, 0.732, 19.643], [1.846, 8.834, 21.218], [3.39, 1.18, 25.385], [0.654, 0.216, 14.613], [6.852, 10.059, 21.647], [3.388, 10.245, 23.857], [6.893, 10.244, 23.856], [3.312, 4.539, 21.804], [5.141, 3.581, 23.379], [1.966, 10.03, 16.774], [6.893, 8.871, 25.326], [10.391, 8.87, 25.337], [8.652, 8.833, 23.374], [3.398, 10.051, 21.788], [3.389, 6.432, 25.386], [0.684, 1.94, 21.058], [5.141, 0.856, 23.57], [10.388, 4.99, 23.862], [8.64, 6.109, 23.566], [6.892, 1.179, 25.384], [1.133, 7.242, 20.136], [8.589, 9.004, 21.174], [5.14, 7.578, 24.958], [3.556, 9.933, 18.078], [1.633, 8.832, 23.374], [8.643, 3.583, 23.377], [10.44, 9.69, 21.598], [8.881, 7.349, 20.138], [4.96, 2.52, 15.311], [1.64, 0.86, 23.568], [3.387, 4.992, 23.864], [5.139, 6.106, 23.571], [1.5, 3.686, 21.311], [6.901, 4.908, 21.776], [6.892, 3.62, 25.332], [11.016, 2.019, 18.244], [8.643, 0.859, 23.565], [6.612, 8.547, 14.538], [8.713, 0.018, 19.851], [1.64, 3.581, 23.382], [3.386, 8.872, 25.325], [6.89, 6.431, 25.384], [8.643, 2.326, 24.959], [6.89, 4.993, 23.861], [10.24, 6.924, 18.623], [5.142, 8.831, 23.374], [5.629, 3.766, 17.55], [10.405, 4.79, 21.72], [8.604, 4.394, 20.822], [7.064, 1.305, 17.778], [4.529, 5.345, 19.578], [5.556, 2.429, 20.41], [8.642, 7.578, 24.957], [1.86, 10.089, 19.584], [10.386, 3.618, 25.335], [0.974, 3.945, 17.807], [6.804, 1.065, 19.734], [1.637, 7.58, 24.958], [9.03, 10.065, 15.998], [10.387, 6.427, 25.386], [10.391, 10.24, 23.859], [10.39, 1.175, 25.386], [1.638, 6.107, 23.57], [5.024, 8.97, 21.189], [6.336, 7.66, 20.283], [1.311, 6.042, 17.789], [2.908, 6.405, 19.262], [3.39, 3.621, 25.337], [1.64, 2.326, 24.964], [3.47, 8.011, 18.281], [8.043, 4.055, 17.627], [5.021, 9.946, 16.644], [8.848, 7.176, 13.867], [8.476, 6.35, 17.53], [9.814, 4.736, 19.072], [3.829, 1.599, 17.931], [2.805, 4.026, 16.822], [5.75, 6.648, 17.558], [8.239, 2.713, 19.9], [2.585, 1.817, 15.37], [7.26, 5.129, 19.315], [10.376, 8.816, 17.894], [2.021, 1.157, 13.9], [7.345, 7.574, 13.271], [3.508, 7.612, 20.965], [7.768, 2.863, 12.78], [1.848, 2.744, 12.971], [5.258, 3.734, 13.131], [6.969, 7.092, 18.616], [6.63, 2.842, 14.118], [2.013, 4.281, 19.509], [9.729, 3.842, 16.642], [10.856, 9.439, 16.182], [7.312, 3.893, 15.339], [6.916, 1.148, 14.614], [7.364, 8.755, 18.011], [4.235, 2.94, 16.864], [6.498, 5.986, 12.962], [6.975, 10.155, 16.287], [7.332, 8.521, 11.685]]}, "run_times": ["melt and quench of 2 cells with the learned potential PET-MAD, 64 runs (175 atoms): 2,319 to 5,600 s each on 4 vCPUs (AMD EPYC, Intel Xeon).", "r²SCAN relaxation, 127 runs (175 atoms): 278 to 2,631 s each on 16 vCPUs (AMD EPYC, Intel Xeon).", "HSE06 single point, 4 runs (175 atoms): 526 to 1,227 s each on 16 vCPUs (AMD EPYC, Intel Xeon)."]}